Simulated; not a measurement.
{"formula": "Mg4SnSb", "space_group": "P4/mmm", "property": "relaxed structure and formation energy", "method": {"name": "r²SCAN", "program": "dft", "known_error": "On alloys and other crystals with few anions or none in our tests, it missed measured formation enthalpies by 0.05 eV per atom and volumes by 1.5% on average. Its competing phases and elements may have used any of our builds. Put on one zero, their energies agreed within 0.13 meV per atom in nine of ten, but about one magnetic run in fifty ended in another state."}, "notes": ["A learned potential took the relaxation's first steps, and DFT finished it. No distortion of lower symmetry was looked for, except any that an order of spins or orbitals brings, so the crystal may be unstable against one.", "The values with spin–orbit coupling rest on a further run, with no atom moved. All the others leave it out.", "The hull is built from a list of measured and predicted phases of these elements, in the same method. Most of those were relaxed by a learned potential and then loosely by DFT, which in a few left the potential's cell as it was.", "The states at the Fermi level are averaged over about 0.1 eV.", "The formation energy is relative to hcp Mg, grey Sn and rhombohedral Sb.", "Our list of phases has no other structure of this formula, so none was compared.", "r²SCAN puts grey tin, the reference for Sn, about 0.1 eV per atom too far below white tin, the metal (against the real difference in Mehl et al., arXiv:2010.07168). So a metal's formation energy can be about 0.1 eV too high for each Sn atom, as our fit to measured intermetallics also finds, with a wide scatter. That changes its energy above the hull only where elemental Sn is a competing phase."], "values": {"formation_energy_eV_per_atom": -0.244, "energy_above_hull_meV_per_atom": 101, "cohesive_energy_eV_per_atom": 2.35, "band_gap_eV": 0.0, "states_at_fermi_level_per_eV_per_atom": 0.4, "unenhanced_sommerfeld_coefficient_mJ_per_K2_per_mol_of_atoms": 0.93, "density_g_per_cm3": 3.57, "volume_Å3_per_atom": 26.21, "magnetic_order": "none", "formation_energy_with_spin_orbit_eV_per_atom": -0.244, "band_gap_with_spin_orbit_eV": 0.0, "states_at_fermi_level_with_spin_orbit_per_eV_per_atom": 0.4, "dimensions_of_bonding": 3, "is_polar": false, "nearest_neighbours_Å": {"Mg–Sn": 2.91, "Mg–Sb": 2.98}, "neighbours": {"Mg": "2 Sn at 2.91 Å, 2 Sb at 2.98 Å and 6 Mg (1 at 3.29, 4 at 3.40 and 1 at 3.51 Å)", "Sn": "8 Mg at 2.91 Å [cube]", "Sb": "8 Mg at 2.98 Å [cube]"}, "lowest_mixture_of_other_formulas": [{"formula": "Mg2Sn", "space_group": "Fm-3m", "share_of_atoms": 0.5, "formation_energy_eV_per_atom": -0.26, "structure_is_from": "the Materials Project"}, {"formula": "Mg3Sb2", "space_group": "Ia-3", "share_of_atoms": 0.417, "formation_energy_eV_per_atom": -0.517, "structure_is_from": "the Materials Project"}, {"formula": "Mg", "share_of_atoms": 0.083}], "energy_above_that_mixture_meV_per_atom": 101}, "structure": {"cell": {"a": 4.807, "c": 6.805}, "sites": [["Mg", "4i", 0, 0.5, 0.242], ["Sn", "1a", 0, 0, 0], ["Sb", "1d", 0.5, 0.5, 0.5]], "relaxed_in": "r²SCAN", "before_relaxation": {"source": "a calculated one from the Alexandria database", "space_group": "P4/mmm", "cell": {"a": 4.861, "c": 6.814}, "sites": [["Mg", "4i", 0, 0.5, 0.2426], ["Sn", "1a", 0, 0, 0], ["Sb", "1d", 0.5, 0.5, 0.5]]}}, "notes_on_the_results": {"notes": ["The Mg₃Sb₂ in the mixture lies 21 meV per atom below its usual form, which is in space group P-3m1 (COD 1539534).", "No moments survive from a start with parallel spins."]}, "run_times": {"relaxation_and_ground_state": ["The learned potential PET-MAD, first guess at the structure, which DFT may not use (6 atoms): 10 s on 4 vCPUs (AMD EPYC).", "r²SCAN single point, 4 runs (6 atoms): from 6 s (192 k-points, light settings) to 13 s (500 k-points) on 4 vCPUs (AMD EPYC), summing to 36 s.", "r²SCAN relaxation (6 atoms, 256 k-points, 4 steps): 9 s on 4 vCPUs (AMD EPYC).", "r²SCAN single point with band energies (6 atoms, 256 k-points, bands at 149 k-points): 11 s on 4 vCPUs (AMD EPYC).", "r²SCAN single point with density of states (6 atoms, 108 k-points, 864-point k-mesh for the density of states): 10 s on 4 vCPUs (AMD EPYC).", "r²SCAN+SOC single point with density of states (6 atoms, 108 k-points, 864-point k-mesh for the density of states): 11 s on 16 vCPUs (AMD EPYC).", "Together these used 8.0 vCPU-minutes."]}}